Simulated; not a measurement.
{"series": "CNC*, on the clean faces of conductors", "what_changes": "the face", "about": "These values are gathered from the members' own records, and the series may have further members that aren't given here. A pair of members is compared in the methods that have both. The methods disagree on it if two put it in opposite orders, each by more than any stated margin, and it's otherwise too close to tell if one is within that margin. Signs are counted likewise. A percentage is null where the mean size is within the margin. Agreement between methods doesn't show that they're right.", "quantities": [{"quantity": "the energy of 2 CH4(g) + NH3(g) → CNC* + 5.5 H2(g), in eV", "methods_and_checks": ["Plane-wave PAW DFT. rev-vdW-DF2 made the structures and vibrations, from starts that learned potentials proposed, and r²SCAN+rVV10, optB88-vdW and RPBE are single points on those structures. optB88-vdW is close kin to rev-vdW-DF2, so their agreement shows little, and RPBE has no dispersion, so it binds large fragments too weakly. A star marks what is adsorbed. Each fragment is alone in its cell on a clean face, where a film that grows is crowded and rough. Energies are electronic, with no zero-point energy unless they say so. Against 9 binding energies of H, O and small molecules on Ru, Rh and Ir, derived from measurements, the mean absolute error was 0.33 eV (29% of the mean size) in rev-vdW-DF2, 0.49 (43%) in r²SCAN+rVV10, 0.33 (29%) in optB88-vdW and 0.29 (25%) in RPBE. In rev-vdW-DF2, all of them were too strong. RPBE's error is mostly that of NH₃ and two alkanes, which it binds too weakly or not at all. In rev-vdW-DF2, 7 differences between them of over 0.2 eV (0.61 on average) were 25% off, and 100% had the right sign. So rev-vdW-DF2 missed our pass mark (0.2 eV and 25%, with differences under 50% off and 85% right in sign). Trends between faces are barely tested. No measured case had a halogen, a precursor or a large ligand, or was on Mo or a compound. No measured case had B, Si, P, a bare cluster or a C–C scission, and the error in an energy of formation grows with each atom."], "members": [{"member": "Co(0001)", "rev-vdW-DF2": 4.37, "r²SCAN+rVV10": 5.37, "optB88-vdW": 4.44, "RPBE": 5.52}, {"member": "Ni(111)", "rev-vdW-DF2": 4.5, "r²SCAN+rVV10": 5.11, "optB88-vdW": 4.54, "RPBE": 5.55}], "agreement": {"margin": 0.05, "all methods but RPBE": {"on_each_member's_sign": {"agree": 2, "disagree": 0}, "on_each_pair's_order": {"agree": 0, "disagree": 1}}, "all methods": {"on_each_member's_sign": {"agree": 2, "disagree": 0}, "on_each_pair's_order": {"agree": 0, "disagree": 1}}, "r²SCAN+rVV10 against rev-vdW-DF2": {"on_each_member's_sign": {"agree": 2, "disagree": 0}, "on_each_pair's_order": {"agree": 0, "disagree": 1}, "mean_difference": 0.805, "mean_absolute_difference_as_percent_of_the_mean_size": 18.2, "mean_absolute_difference_in_changes_between_members_as_percent_of_their_mean_size": 300.0}, "optB88-vdW against rev-vdW-DF2": {"on_each_member's_sign": {"agree": 2, "disagree": 0}, "on_each_pair's_order": {"agree": 1, "disagree": 0}, "mean_difference": 0.055, "mean_absolute_difference_as_percent_of_the_mean_size": 1.2, "mean_absolute_difference_in_changes_between_members_as_percent_of_their_mean_size": 23.1}, "RPBE against rev-vdW-DF2": {"on_each_member's_sign": {"agree": 2, "disagree": 0}, "on_each_pair's_order": {"agree": 0, "disagree": 0, "too_close_to_tell": 1}, "mean_difference": 1.1, "mean_absolute_difference_as_percent_of_the_mean_size": 24.8, "mean_absolute_difference_in_changes_between_members_as_percent_of_their_mean_size": 76.9}}}]}